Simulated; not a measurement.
{"formula": "UPu2S6", "space_group": "Immm", "property": "plasma frequency and Fermi velocity", "method": {"name": "r²SCAN", "program": "The DFT code and BoltzTraP2 26.3.1", "known_error": "In our tests on 28 metals, its plasma frequencies missed the measured ones by 13% in the median and were mostly too high, most of all in the magnets Fe and FeSn, at 1.7 and 2.6 times the measured."}, "notes": ["BoltzTraP2 interpolated the bands from 768 irreducible k-points. The sums over the Fermi surface are at 300 K, without spin–orbit coupling. The plasma frequency is Drude's, unscreened. All electrons are taken to have one mean free path λ, which isn't calculated. Correlations that make electrons heavier are left out.", "In reality an actinide's 5f bands are much changed by spin–orbit coupling and by correlation, which are left out, so these figures are only a rough guide wherever those bands reach the Fermi level.", "These are the figures of the magnetic order that is given, and can change much with that order.", "The remaining notes are on the crystal's structure and ground state.", "A partly filled 5f shell has several states in r²SCAN, and a calculation can end in one that is up to 0.1 eV per atom above the lowest, with another gap and another ranking of the magnetic orders.", "The ground state's moments on uranium and plutonium are the spins alone, without the orbital moments that spin–orbit coupling brings. The real moments on uranium and plutonium, and their order, may be quite different, or they may vanish.", "r²SCAN puts the filled 5f levels of uranium and plutonium too high and the empty ones too low, which can close a gap, and then makes its magnetic order unreliable.", "r²SCAN can give a metal moments that are too large, or that the real one lacks, and can choose the wrong order."], "caution": "The crystal's structure or ground state is in some doubt; see the notes after the results.", "structure": {"cell": {"a": 4.611, "b": 6.561, "c": 13.506}, "sites": [["U", "2a", 0, 0, 0], ["Pu", "4i", 0, 0, 0.333], ["S", "4h", 0, 0.2591, 0.5], ["S", "8l", 0, 0.2522, 0.1658]], "relaxed_in": "r²SCAN", "starting_structure": "a calculated one from the Alexandria database"}, "values": {"plasma_frequency_eV": 0.83, "rms_fermi_velocity_1e5_m_per_s": 1.32, "resistivity_times_mean_free_path_1e-16_ohm_m2": 113, "lowest_plasma_frequency_eV": 0.8, "highest_plasma_frequency_eV": 0.89, "resistivity_times_mean_free_path_along_best_axis_1e-16_ohm_m2": 98.7, "resistivity_times_mean_free_path_along_worst_axis_1e-16_ohm_m2": 131, "spin_polarisation_of_current_percent": 100}, "ground_state": {"method": "r²SCAN", "program": "dft", "energy_above_hull_meV_per_atom": 9, "magnetic_order": "ferromagnetic", "kind_of_order_is_decided_in_this_method": false}, "notes_on_the_results": {"notes": ["The plasma frequency is 0.89 eV along b, 0.80 along a and 0.80 along c, with a root mean square of 0.83.", "The resistivity times λ is 98.7 × 10⁻¹⁶ Ω m² along c, 113 along b and 131 along a, with a harmonic mean of 113.", "The mean plasma frequency is 0.83 eV for the majority spin and 0.00 eV for the minority spin, which add in squares. In these sums the two spins have 0.35 and 0.00 states per eV and atom. With one relaxation time, the current's spin polarisation is 100%, in favour of the majority spin.", "The remaining notes are on the crystal's structure and ground state.", "The magnetic order is undecided, since an order that lay near or below parallel spins in rougher runs has no final run on this structure.", "Spin–orbit coupling takes the ground state's density of states at the Fermi level from 0.36 to 0.57 per eV per atom. So large a change may come from a sharp peak, and is then unreliable."]}, "run_times": {"this_property": ["r²SCAN single point with band energies, 6 runs (9 atoms, 432 k-points, spin-polarised): from 7.4 min (bands at 384 k-points) to 17 min (bands at 320 k-points) on 16 vCPUs (Intel Xeon), summing to 77 min.", "BoltzTraP2, band interpolation and Boltzmann transport, 3 runs (9 atoms, 7 bands): from 3 s (102 irreducible k-points) to 6 s (768 irreducible k-points) on 4 vCPUs, summing to 12 s.", "Together these used 21 vCPU-hours."]}}